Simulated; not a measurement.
{"material": "amorphous SiO₂/largely crystalline HfO₂ with an oxide layer of Ta, at 10.9×10¹⁴ cations/cm²", "family": "thinner and thicker dipole layers between amorphous silica and largely crystalline hafnia", "design": {"dopant": "Ta", "codopant": null, "share": 50, "cations": 12}, "added_cations_1e14_per_cm2": {"Ta": 10.88}, "method": "Learned potentials made this structure. NEP89 quenched the two films, and PET-MAD relaxed them, and then, with every mass set to 25 u, melted the middle of the stack at 5000 K, held it at 3200 K for 4.5 ps, cooled it to 1400 K in 9 ps and then to 100 K, and relaxed it. r²SCAN in our DFT code at 500 eV (PAW, Γ point, dipole correction) then relaxed it for up to 12 steps, towards 0.12 eV/Å. Atoms tagged 0 stayed where the potentials put them, and those tagged 2 moved as one body. The undoped stacks' and crystalline oxides' values were calculated beforehand in our DFT code, with the same PAW files. A threshold shift is the vacuum step of a blank, which is the same stack with a layer of HfO₂, less this stack's. The blank's layer has as many cations as this one. What HSE06 adds to the blank is taken from a blank with eight. No cell was tested for whether bonds still join the silica to the hafnia.", "check_against_measurements": {"summary": "At these doses this method failed its check, on La, Al and Y. With 4 cations their shifts from the blank were 0.165 V off (root mean square), where predicting no shift gives 0.166, and with 12 they were 0.37 V off, against 0.29. From the stack with no layer, which wasn't the check's zero, they were 0.05 and 0.20 V off. At both doses the three came out in the measured order, and differences between them were 0.04 and 0.31 V off, against 0.26 and 0.47 for predicting none. The measured values were interpolated or scaled from other doses. The other elements, and the gap, thickness and energy, are unchecked.", "properties": {}}, "limits": "There is no silicon channel, gate metal or fixed charge, and the layer was put at the interface by hand. The potentials have no explicit long-range electrostatics. PET-MAD's energies favour large dipoles more than r²SCAN's do, so it probably exaggerates differences between layers. The slab's free faces can set its gap. The melt's height is fixed by an assumed volume for each oxide, which the added thickness mostly repeats.", "zero_of_the_shifts": "The blank only adds HfO₂ to HfO₂, which should shift nothing, yet its vacuum step lies 0.41 ± 0.05 V from that of the stack with no layer, for an unknown cause. So the zero of these shifts is unsure by about that much, and those from the blank were mostly more negative than the measured ones. This layer's mean shift is negative from the blank and positive from the stack with no layer, so the calculation doesn't show which way it moves a threshold.", "cells": 128, "threshold_shift_V": {"mean": -0.365, "standard_error": 0.061}, "added_thickness_angstrom": {"mean": 4.9, "standard_error": 0.022}, "slab_gap_r2SCAN_plus_HSE06_opening_eV": {"mean": 4.536, "standard_error": 0.048}, "energy_per_cation_from_crystalline_oxide_eV": {"mean": 0.232, "standard_error": 0.023}, "single_cells_shifts_V": [0.64, 0.59, -0.77, -0.43, -0.21, 0.18, -0.21, -0.84, -0.63, -0.08, -1.01, 0.01, 0.8, -0.09, -0.49, -0.22, 0.48, -0.34, -0.83, -1.2, 0.64, -1.53, 0.75, -0.22, -0.33, -1.3, 0.1, 0.34, -1.1, -0.61, -0.08, -0.78, -0.85, -0.33, -0.38, -0.18, -1.45, -0.29, -0.12, -1.27, -0.56, -1.17, -0.06, 0.05, -1.3, -0.68, 0.44, -0.78, 0.38, 0.4, 0.02, -0.5, -0.31, -0.43, -0.36, -0.93, 0.61, -1.44, 0.6, 0.39, -0.5, 0.12, -1.66, -2.82, -0.82, -0.62, -0.74, -0.48, 0.37, 0.02, -0.12, -0.23, -0.56, -0.48, -0.47, -0.56, 0.13, -0.85, -1.08, 0.02, 1.17, 0.15, 0.65, -0.67, -1.05, -0.36, 0.35, 0.72, -0.68, -0.39, 0.52, -0.8, -1.13, -0.14, 0.69, -1.42, -0.65, -0.38, -1.52, -1.15, -0.38, 0.8, -0.96, 0.69, -0.69, -0.66, 0.18, -0.81, -1.21, -0.09, 0.3, -1.32, 0.61, -1.17, 0.17, 0.43, 1.28, -1.68, -0.5, -0.19, -0.99, -1.48, -0.4, -0.18, 0.07, 0.05, -1.05, -0.93], "report": "Means over 128 cells, each ± its standard error. Learned potentials melted, quenched and relaxed them, and r²SCAN relaxed their middles further.\nThreshold shift from the blank: −0.37 ± 0.06 V. Single cells scatter by 0.69 V, with quartiles of −0.82, −0.38 and +0.10 V.\nThat is a dipole of −0.09 ± 0.01 D for each added cation, counted positive where the hafnia's side is positive.\nFrom the stack with no layer, the shift would be +0.04 ± 0.07 V. At this dose that zero came nearer the measurements, on the three elements that were compared. The two zeros give opposite signs here.\nFormal ionic charges on the same atoms, with no electronic screening, would give −0.91 ± 0.41 V from the blank.\nIn 4 of the cells, HSE06 at fixed atoms moves the shift by −0.04 ± 0.03 V. That isn't included.\nMeasured with Ta alone, in other stacks: about +0.1 V from a cap of unknown dose (Sato et al., VLSI Symposium 2008).\nTa: effective coordination number 5.0, with Ta–O bonds of 1.94 Å. Of its oxygens, 21% also bind Si and 48% Hf. Its depths have a standard deviation of 2.2 Å.\nAgainst the stack with no layer, Si–O–Si bridges change by −0.8 ± 0.2 a cell, and oxygens on just one Si by +1.6 ± 0.3. Against the blank, whose HfO₂ itself opens about two bridges, they change by +1.6 ± 0.2 and −3.2 ± 0.4.\nCells with an O–O bond: 1.\nThickness added to the stack with no layer: +4.90 ± 0.02 Å. The melt was held 4.79 Å taller, by an assumed 44.0 Å³ for each added cation with its oxygen, so this thickness mostly repeats an input.\nGap of the whole slab: 4.54 ± 0.05 eV, against 5.10 in the blank. It is r²SCAN's mean of 3.48 eV, plus the 1.06 eV that HSE06 adds in 4 of the cells.\nIn r²SCAN the highest filled state lies 95% on O, with 41% in the two unmelted outer layers. In r²SCAN the lowest empty state lies 59% on Ta, 35% on O, 5% on Hf, with 2% in the two unmelted outer layers. A state's shares are as our DFT code divides it among the atoms, and another division would give other shares.\nEnergy to take in a cation from Ta₂O₅ (space group 15, relaxed in r²SCAN in VASP): +0.23 ± 0.02 eV. It includes what the fast quench leaves in the glass.\nThe blank's layer has as many cations as this one. What HSE06 adds to the blank is taken from a blank with eight. No cell was tested for whether bonds still join the silica to the hafnia.\nr²SCAN's root mean square force on the melted atoms was 0.19 eV/Å before it relaxed them. The largest force left in a cell has a median of 0.10 eV/Å, and is at most 4.00.", "run_times": ["melt and quench of 2 cells with the learned potential PET-MAD, 64 runs (186 atoms): 2,757 to 5,511 s each on 4 vCPUs (AMD EPYC, Intel Xeon).", "r²SCAN relaxation in our DFT code, 128 runs (186 atoms): 140 to 1,916 s each on 16 vCPUs (AMD EPYC, Intel Xeon).", "HSE06 single point in our DFT code, 4 runs (186 atoms): 699 to 1,373 s each on 16 vCPUs (AMD EPYC, Intel Xeon)."]}